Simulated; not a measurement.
{"formula": "SrRh2Sn2", "space_group": "I4/mmm", "property": "band gap", "method": {"name": "HSE06, without phonons or spin–orbit coupling", "program": "dft", "known_error": "In our tests HSE06 closed several narrow gaps, of up to 0.3 eV, and an optical one of 0.75 eV. A zero can also be false where the real crystal has a lower symmetry."}, "values": {"band_gap_eV": 0.0, "band_gap_with_spin_orbit_eV": null}, "structure": {"cell": {"a": 4.434, "c": 11.542}, "sites": [["Sr", "2a", 0, 0, 0], ["Rh", "4d", 0, 0.5, 0.25], ["Sn", "4e", 0, 0, 0.3677]], "relaxed_in": "r²SCAN", "starting_structure": "a calculated one from the Open Quantum Materials Database"}, "ground_state": {"method": "r²SCAN", "program": "dft", "energy_above_hull_meV_per_atom": 7, "band_gap_eV": 0.0, "band_gap_with_spin_orbit_eV": 0.0, "magnetic_order": "none"}, "notes_on_the_results": {"notes": ["HSE06 with spin–orbit coupling wasn't run, since so plain a metal would have no gap with it either.", "The remaining notes are on the crystal's structure and ground state.", "The crystal lies 7 meV per atom above another structure of this formula, one from OQMD in space group P4/nmm."]}, "run_times": {"this_property": ["HSE06 single point with band energies (5 atoms, 147 k-points, bands at 6 k-points): 14 s on 16 vCPUs (AMD EPYC)."]}}